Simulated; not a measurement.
{"formula": "CuAuIn2S4", "space_group": "Fmm2", "property": "second-order optical susceptibility", "method": {"name": "r²SCAN perturbation theory to third order, for the electrons at low frequency with the ions held", "program": "The DFT code, with our own scripts for the figures over directions", "known_error": "In our tests on CdTe, ZnGeP₂, GaAs and ZnO, whose gaps in r²SCAN are under 1.5 eV, the largest entries were 1.2, 1.2, 1.35 and 3.2 times those measured with infrared light (ZnO's by Zu et al., arXiv:2304.14532), and a smaller entry was far rougher."}, "notes": ["The response has local fields but no excitons, and keeps r²SCAN's own gap, which is about 1.0 eV on its k-mesh, though a mesh can miss the band edges.", "d is half of χ⁽²⁾, in Voigt's notation with x, y and z along a, b and c. Symmetry, and Kleinman's at low frequency, gives the entries that aren't listed, and all change sign in the inverted crystal.", "A powder's d is Kurtz and Perry's root mean square over orientations, which ignores phase matching. The largest d is a size, without its sign.", "Copper's filled 3d levels lie too high in r²SCAN, which often makes the gap far too narrow, so the electrons' response may be several times too large.", "The values leave out spin–orbit coupling.", "The remaining notes are on the crystal's structure and ground state.", "r²SCAN puts Cu's and Ag's filled d levels too high, so such a compound's gap is typically 0.6 to 1.1 eV too narrow, and can close."], "structure": {"cell": {"a": 7.994, "b": 7.987, "c": 11.441}, "sites": [["Cu", "4a", 0, 0, 0], ["Au", "4a", 0, 0, 0.4008], ["In", "8b", 0.25, 0.25, 0.2263], ["S", "8c", 0, 0.2469, 0.0972], ["S", "8d", 0.2151, 0, 0.8612]], "relaxed_in": "r²SCAN", "starting_structure": "a calculated one from the Alexandria database"}, "values": {"powder_d_pm_per_V": 28.6, "largest_d_with_pump_and_harmonic_polarised_alike_pm_per_V": 41.7, "light_polarised_for_that_d": "at θ = 58° from z and φ = 0° from x", "d_pm_per_V": {"d31": -39.6, "d33": 24.0, "d32": 22.9}, "refractive_indices_for_light_polarised": {"along a": 2.855, "along b": 2.594, "along c": 2.804}, "miller_ratio_pm_per_V": 0.1}, "ground_state": {"method": "r²SCAN", "program": "dft", "energy_above_hull_meV_per_atom": 51, "magnetic_order": "none"}, "notes_on_the_results": {"notes": ["Miller's ratio is the powder's d over the cube of the mean linear susceptibility. The run bounds its own numerical error at 0.05 pm/V in an entry of d."]}, "run_times": {"this_property": ["r²SCAN DFPT Raman tensors and χ⁽²⁾ with their ground state (8 atoms, 4×4×4 k-mesh, 9×9×9 k-mesh for the density and further k-points of its own for the field's response): 7.4 min on 16 vCPUs (Intel Xeon)."]}}